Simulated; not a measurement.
{"formula": "Ni5PdS8", "space_group": "F-43m", "property": "electric field gradients and quadrupole couplings", "method": {"name": "r²SCAN", "program": "our DFT code", "known_error": "In our tests on 74 crystals, none a known magnet or with a U, 83 quadrupole couplings lay typically 10% from the measured ones, but small ones can be far off, and in four salts with nearly degenerate d orbitals Fe's Mössbauer splittings were mostly 1.6 to 3 times too large."}, "notes": ["The gradients are for atoms at rest. Vzz is the tensor's principal value of largest size. A coupling is the size of eQVzz/h, for the isotope's tabulated quadrupole moment Q (Stone, IAEA, INDC(NDS)-0833, 2021). A site's number counts its element's sites in the structure's order.", "The gradients are those of the magnetic state, whose order, uneven filling of the orbitals or slight distortion can give a site a gradient or an asymmetry that the structure's symmetry forbids. Where it makes a site's atoms differ, the largest is given. An NQR line leaves out the hyperfine field of that order, which would split it.", "The remaining notes are on the crystal's structure and ground state.", "Without a U, r²SCAN can turn an insulating sulfide or selenide with moments into a metal, as r²SCAN did GaV₄S₈ in our tests, though most such metals had no gap in HSE06 either."], "caution": "Some of these results are doubtful; see the notes after them.", "values": {"sites": {"Ni1": {"Vzz_1e21_V_per_m2": 0.0}, "Ni2": {"Vzz_1e21_V_per_m2": -1.79, "asymmetry": 0.0, "isotope": "61Ni", "quadrupole_coupling_size_MHz": 7.01, "highest_NQR_line_MHz": 3.5}, "Pd": {"Vzz_1e21_V_per_m2": 0.0}, "S1": {"Vzz_1e21_V_per_m2": 1.63, "asymmetry": 0.0, "Vzz_axis": "along ⟨111⟩ (towards a neighbouring Pd)", "isotope": "33S", "quadrupole_coupling_size_MHz": 2.74, "highest_NQR_line_MHz": 1.37}, "S2": {"Vzz_1e21_V_per_m2": 0.36, "asymmetry": 0.0, "Vzz_axis": "along ⟨111⟩ (towards a neighbouring Ni)", "isotope": "33S", "quadrupole_coupling_size_MHz": 0.604, "highest_NQR_line_MHz": 0.302}}}, "structure": {"cell": {"a": 9.534}, "sites": [["Ni", "4a", 0, 0, 0], ["Ni", "16e", 0.6249, 0.6249, 0.6249], ["Pd", "4c", 0.25, 0.25, 0.25], ["S", "16e", 0.3889, 0.3889, 0.3889], ["S", "16e", 0.8665, 0.8665, 0.8665]], "relaxed_in": "r²SCAN", "starting_structure": "a calculated one from the Alexandria database"}, "ground_state": {"method": "r²SCAN", "program": "our DFT code", "energy_above_hull_meV_per_atom": 32, "magnetic_order": "ferrimagnetic"}, "notes_on_the_results": {"notes": ["By Löwdin's projections, S1's p orbital along the axis of Vzz holds 1.48 electrons, and the two across it 1.50 each on average; S2's p orbital along the axis of Vzz holds 1.53 electrons, and the two across it 1.54 each on average. These counts move charge from anions to cations, so they compare only between sites with like neighbours, and to about 0.03 electron. In our tests an imbalance of under 0.2 electron followed the gradient poorly.", "The gradient at Ni2 is less sure than the known error says. In our repeats of gradients over 0.3 × 10²¹ V/m² that passed our other checks, our DFT code's and VASP's sizes differed by over a quarter at 17 of 48 sites of Ni and 12 of 44 of Ir, against 4% of all others.", "At Ni2, a coarser mesh of k-points may change the gradient by up to a quarter, or by 0.04 × 10²¹ V/m² where it is small.", "The remaining notes are on the crystal's structure and ground state.", "DFT often gives a metal weak moments that the real one lacks, so this one's may not be real."]}, "run_times": {"this_property": ["Our DFT code, r²SCAN single point with electric field gradients (14 atoms, 1,024 k-points, spin-polarised): 48 s on 16 vCPUs (AMD EPYC).", "Our DFT code, r²SCAN single point with electric field gradients (14 atoms, 432 k-points, spin-polarised): 90 s on 4 vCPUs (AMD EPYC).", "Our DFT code, r²SCAN single point (14 atoms, 432 k-points, spin-polarised): 1.9 min on 4 vCPUs (AMD EPYC).", "Together these used 26 vCPU-minutes."]}}